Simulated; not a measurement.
{"formula": "YRhZn", "space_group": "Pnma", "property": "electric field gradients and quadrupole couplings", "method": {"name": "r²SCAN", "program": "dft", "known_error": "In our tests on 74 crystals, 83 quadrupole couplings of various elements lay typically 10% from the measured ones, and within 25% four times in five, though small ones can be far off."}, "notes": ["The gradients are for atoms at rest. Vzz is the tensor's principal value of largest size. A coupling is the size of eQVzz/h, for the isotope's tabulated quadrupole moment Q (Stone, IAEA, INDC(NDS)-0833, 2021)."], "caution": "Some of these results are doubtful; see the notes after them.", "values": {"sites": {"Y": {"Vzz_1e21_V_per_m2": 3.2, "asymmetry": 0.06}, "Rh": {"Vzz_1e21_V_per_m2": -7.08, "asymmetry": 0.89}, "Zn": {"Vzz_1e21_V_per_m2": -2.58, "asymmetry": 0.44, "Vzz_axis": "at 53° to its shortest bond (to Rh)", "isotope": "67Zn", "quadrupole_coupling_size_MHz": 7.61, "highest_NQR_line_MHz": 2.2}}}, "structure": {"cell": {"a": 6.912, "b": 4.056, "c": 7.993}, "sites": [["Y", "4c", 0.0347, 0.25, 0.1859], ["Rh", "4c", 0.2605, 0.25, 0.8801], ["Zn", "4c", 0.1409, 0.25, 0.5652]], "relaxed_in": "r²SCAN", "starting_structure": "a calculated one from the Materials Project"}, "ground_state": {"method": "r²SCAN", "program": "dft", "energy_above_hull_meV_per_atom": 0, "magnetic_order": "none"}, "notes_on_the_results": {"notes": ["At Y and Rh, a coarser mesh of k-points may change the gradient by up to a quarter, or by 0.04 × 10²¹ V/m² where it is small.", "Where the asymmetry is near 1, Vzz's sign and axis say little.", "The remaining notes are on the crystal's structure and ground state.", "Learned potentials relaxed some other structures of this formula and put them higher, and DFT didn't calculate them, so one may still be lower."]}, "run_times": {"this_property": ["r²SCAN single point with electric field gradients, 2 runs (12 atoms): 13 s (400 k-points) and 21 s (840 k-points) on 16 vCPUs (AMD EPYC)."]}}